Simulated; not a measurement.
{"formula": "Na4Ga2S5", "space_group": "P2_1/c", "property": "spin–orbit splittings at the band edges", "method": {"name": "r²SCAN with spin–orbit coupling", "program": "dft", "known_error": "In our tests on 11 semiconductors with no atom heavier than tellurium, r²SCAN's split-off energies were typically 5% under the measured ones (in Carrier and Wei, arXiv:cond-mat/0403409), while its gaps are usually too narrow, and its spin splittings have had only one test against measurement (Sakano et al., arXiv:1205.3005)."}, "notes": ["The bands, and so the gap, were made self-consistent with spin–orbit coupling, with no atom moved.", "The crystal has an inversion, which with time reversal keeps every level twofold, so no band's spins are split.", "The remaining notes are on the crystal's structure and ground state.", "The gap in r²SCAN is typically 20 to 30% too narrow, by our tests."], "values": {"r²SCAN_gap_without_the_coupling_eV": 3.21, "r²SCAN_gap_with_the_coupling_eV": 3.2, "valence_top_at": "Γ", "conduction_bottom_at": "Γ", "valence_spin_splitting_meV": 0, "valence_spin_splitting_coefficient_α_eV_Å": 0, "conduction_spin_splitting_meV": 0, "conduction_spin_splitting_coefficient_α_eV_Å": 0}, "structure": {"cell": {"a": 7.966, "b": 6.113, "c": 19.849, "beta": 91.26}, "sites": [["Na", "4e", 0.077, 0.2442, 0.0435], ["Na", "4e", 0.1109, 0.5025, 0.2006], ["Na", "4e", 0.3464, 0.5226, 0.7832], ["Na", "4e", 0.4027, 0.5397, 0.6024], ["Ga", "4e", 0.1661, 0.0672, 0.8658], ["Ga", "4e", 0.3456, 0.5864, 0.9636], ["S", "4e", 0.0914, 0.0227, 0.1728], ["S", "4e", 0.1346, 0.0702, 0.4024], ["S", "4e", 0.2576, 0.5635, 0.4706], ["S", "4e", 0.3684, 0.014, 0.7928], ["S", "4e", 0.3892, 0.0242, 0.5745]], "relaxed_in": "r²SCAN", "starting_structure": "a calculated one from the Materials Project"}, "ground_state": {"method": "r²SCAN", "program": "dft", "energy_above_hull_meV_per_atom": 0, "magnetic_order": "none"}, "notes_on_the_results": {"notes": ["Without the coupling, neither edge is a threefold level that lies clear of the other bands, so no split-off energy is given."]}, "run_times": {"this_property": ["r²SCAN+SOC single point with band energies (44 atoms, 12 k-points, with a search for the band edges over many further k-points): 40 s on 16 vCPUs (AMD EPYC)."]}}